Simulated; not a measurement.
{"formula": "Fe4Rh15Ir", "space_group": "P4/mmm", "property": "magnetic ground state among collinear orders", "method": {"name": "r²SCAN", "program": "dft", "known_error": "On metals of V to Ni other than oxides and halides in our tests, it told rightly whether a magnet has a net moment or is an antiferromagnet in 82 of 96, made strong magnets' net moments 14% too large on average, and gave moments to 13 of 22 that have no magnetic order. Its competing phases and elements may have used any of our builds. Put on one zero, their energies agreed within 0.13 meV per atom in nine of ten, but about one magnetic run in fifty ended in another state."}, "notes": ["The moments are spins alone, and a site's is that within a sphere whose radius is about 0.4 of its atom's shortest bond.", "A label such as Fe1 counts that element's sites, in the structure's order.", "The values with spin–orbit coupling rest on a further run, with no atom moved and the spins started along c. All the others leave it out.", "r²SCAN puts the magnetic metals Cr, Fe and Co too low in energy beside many of their compounds, so one that has been made can seem unstable, most of all where that element is among its competing phases.", "Plain r²SCAN's moments in the antiferromagnetic metals that we tested were about right where the measured ones are large, but 1 to 2 μB too high where those are about 2 μB or less. Plain r²SCAN also gives moments, small or large, to many metals that have no magnetic order."], "caution": "Some of these results are doubtful; see the notes after them.", "structure": {"cell": {"a": 3.786, "c": 18.908}, "sites": [["Fe", "2g", 0, 0, 0.2035], ["Fe", "2g", 0, 0, 0.4005], ["Rh", "1c", 0.5, 0.5, 0], ["Rh", "2e", 0, 0.5, 0.5], ["Rh", "2h", 0.5, 0.5, 0.201], ["Rh", "2h", 0.5, 0.5, 0.4002], ["Rh", "4i", 0, 0.5, 0.1005], ["Rh", "4i", 0, 0.5, 0.3006], ["Ir", "1a", 0, 0, 0]], "relaxed_in": "r²SCAN", "starting_structure": "a calculated one from the Alexandria database"}, "values": {"magnetic_order": "antiferromagnetic", "kind_of_order_is_decided_in_this_method": true, "net_moment_μB_per_formula_unit": 0.0, "site_moments_μB": {"Fe1": [3.38, -3.38], "Fe2": [3.37, -3.37], "Rh2": [0.43, -0.43], "Rh3": [0.3, -0.3], "Rh4": [0.29, -0.29], "Rh5": [0.16, -0.16], "Rh6": [0.07, -0.07]}, "with_spin_orbit": {"sizes_of_spin_moments_μB": {"Fe": 3.37, "Rh": {"from": 0.0, "to": 0.42}}}, "without_it_on_the_same_k_points": {"sizes_of_spin_moments_μB": {"Fe": 3.37, "Rh": {"from": 0.0, "to": 0.43}}}, "list_of_orders": [{"order": "the ground state's order (spins opposed in all of the Fe1–Fe2 pairs at 3.74 Å, none of the Fe2–Fe2 pairs at 3.76 Å and all of the Fe1–Fe1 pairs at 7.70 Å)", "energy_meV_per_magnetic_atom": -12.3}, {"order": "spins opposed in none of the Fe1–Fe2 pairs at 3.74 Å, all of the Fe2–Fe2 pairs at 3.76 Å and all of the Fe1–Fe1 pairs at 7.70 Å", "energy_meV_per_magnetic_atom": -11.2}, {"order": "spins opposed in none of the Fe1–Fe2 pairs at 3.74 Å, all of the Fe2–Fe2 pairs at 3.76 Å and none of the Fe1–Fe1 pairs at 7.70 Å", "energy_meV_per_magnetic_atom": -10.2}, {"order": "parallel spins", "energy_meV_per_magnetic_atom": 0}]}, "ground_state": {"method": "r²SCAN", "program": "dft", "energy_above_hull_meV_per_atom": 21}, "notes_on_the_results": {"notes": ["By their coarse meshes of k-points, the list's energies can be several meV off.", "Spins are opposed in all of the Fe1–Fe2 pairs at 3.73 Å and in none of the Fe2–Fe2 pairs at 3.76 Å.", "This is the lowest state found from 28 collinear starts. The list's distances and energies, per Fe, are from rougher runs with fewer k-points, on the structure relaxed from parallel spins. With the two compared states relaxed and with the full k-points, this state lies 11.5 meV per Fe below parallel spins. The list leaves out further states, from −9.0 up."]}}